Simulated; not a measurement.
{"formula": "SrCaPd2", "space_group": "P4/mmm", "property": "orbital make-up of the electronic states", "method": {"name": "r²SCAN, with Löwdin's projections of the states", "program": "our DFT code", "known_error": "In our tests on 61 crystals, our DFT code and VASP agreed within 0.05 eV on a centre and 1 point on a share nine times in ten, but another choice of orbitals often changes a share by 10 to 60% of itself, and typically moves a centre by 0.1 eV, or by 0.3 for an early metal's d and 0.7 for a metal's p."}, "notes": ["Our DFT code projects the states on free atoms' orbitals, made orthogonal by Löwdin's method, and our own script averages over energy, so counts and shares are approximate.", "A shell's centre is the mean energy of the middle 80% of its filled states, over all its element's atoms, and its marks are the means around their 10% and 90% points. Its count includes its share of the bonds, so a formally empty shell has one too.", "Energies are from the Fermi level, and states are counted down to −12 eV. A shell may have gaps between its marks, so its centre is a mean and needn't be a level. Weight in a distant band can pull a mark far out, and the centre too.", "Densities of states are of both spins, and are converged to about 5%, except beside narrow peaks and in dips. Those at the Fermi level are averaged over about 0.1 eV, so beside a steep edge they take in its tail.", "The rest of the states lies in shells that aren't named, such as most elements' outer s, or in no orbital, as between the atoms. Most metals' empty p shells aren't projected on, so their neighbours' counts and shares take in part of that weight.", "The empty d shells of Sr and Ca are projected on for the shares, and not for the counts.", "The d shells of Sr and Ca are wide enough to take in part of the neighbours' states, so their weight at the Fermi level can be too high."], "values": {"filled_shells": {"Pd 4d": {"electrons_per_atom": 9.7, "centre_eV": -2.46, "lower_mark_eV": -3.1, "upper_mark_eV": -1.8}}, "states_at_the_fermi_level_per_eV_per_atom": 0.34, "mean_states_per_eV_per_atom_in_ranges_from_the_fermi_level": {"−1.5 to 0 eV": 0.43, "−0.3 to 0 eV": 0.37, "0 to 0.3 eV": 0.25, "0 to 1.5 eV": 0.42}, "shares_at_the_fermi_level_percent": {"Sr 4d": 28, "Pd 4d": 21, "Ca 3d": 17, "the rest": 33}, "states_at_the_fermi_level_per_eV_per_atom_of_its_element": {"Sr 4d": 0.38, "Ca 3d": 0.24, "Pd 4d": 0.15}}, "structure": {"cell": {"a": 3.618, "c": 7.17}, "sites": [["Sr", "1a", 0, 0, 0], ["Ca", "1b", 0, 0, 0.5], ["Pd", "2h", 0.5, 0.5, 0.2788]], "relaxed_in": "r²SCAN", "starting_structure": "a calculated one from the Alexandria database"}, "ground_state": {"method": "r²SCAN", "program": "our DFT code", "energy_above_hull_meV_per_atom": 49, "magnetic_order": "none"}, "notes_on_the_results": {"notes": ["Within 1.5 eV of the Fermi level the density of states, per eV and atom and averaged over about 0.1 eV, is highest (0.77) at the lower end of that range. Within 1.5 eV of the Fermi level it is lowest (0.19) at +0.35 eV.", "The remaining notes are on the crystal's structure and ground state.", "Another structure of this formula, one from Alexandria in space group Amm2, lies 33 meV per atom below the crystal."]}, "run_times": {"this_property": ["Our DFT code, r²SCAN single point with density of states, 2 runs (4 atoms, 500 k-points, 2,916-point k-mesh for the density of states): 33 to 43 s each on 4 vCPUs (Intel Xeon).", "Of these, the runs added for the analysis of the shells (methods run: r²SCAN) used 2.2 vCPU-minutes.", "Of these, the runs added for the analysis of the Fermi level (methods run: r²SCAN) used 2.9 vCPU-minutes.", "A calculation may also rest on runs that weren't added for it."]}}